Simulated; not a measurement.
{"title": "Selective deposition: HfCp(NMe₂)₃ [(cyclopentadienyl)tris(dimethylamido)hafnium] on a layer of the inhibitor aniline on bare W(110)", "layer": {"each_molecule_binds_by": "aniline → C₆H₆N* + ½ H₂", "molecules_in_the_full_cell": 4, "molecules_per_nm2": 2.7, "note": "The layer is taken as given here, whether or not it would form and last at a process's temperature."}, "notation": "A star marks what is bound to the surface, and an inhibitor's group is written as its formula in square brackets.", "series": [{"series": "Selective deposition: HfCp(NMe₂)₃ [(cyclopentadienyl)tris(dimethylamido)hafnium] on a layer of aniline on each surface", "what_changes": "the surface"}, {"series": "Selective deposition: each precursor on a layer of aniline on bare W(110)", "what_changes": "the precursor"}, {"series": "Selective deposition: HfCp(NMe₂)₃ [(cyclopentadienyl)tris(dimethylamido)hafnium] on a layer of each inhibitor on bare W(110)", "what_changes": "the inhibitor"}], "method": {"slab": "The slab was cut from the bulk crystal, with 4 atomic layers. The lowest 2 are held at the bulk's places. Its pattern was then repeated in a wider cell. Learned potentials proposed the layer's packing. For this record DFT relaxed all but the 42 held atoms of the slab's 136 (W₈₄C₂₄H₂₄N₄), in a periodic cell of 12.94 by 12.94 Å at 118° (1.48 nm²) that is 30 Å high. Those atoms and that height are the full layer's.", "dft": "Plane-wave PAW DFT, with a cutoff of 510 eV (around which the plane waves fade out), a 2×2 mesh of k-points shifted from Γ by 0.5 and 0.5 of a step, Gaussian smearing of 0.2 eV and a dipole correction. Each gas is one molecule in a box, at the same cutoff. Structures were converged on r²SCAN+rVV10's own forces, to 0.05 eV/Å, or at worst 0.1, unless a doubt says otherwise, by our optimiser, in which a learned potential only chooses the next point. Each energy is then a single point with a search for lower electronic states, magnetic ones included. The values in optB88-vdW and rev-vdW-DF2 are such single points on r²SCAN+rVV10's structures, and not those methods' own minima or saddles.", "search": "The structures were proposed by the potential PET-MAD (PET-MAD-S 1.6, learned from r²SCAN without spin), with D3(BJ) added. For binding, the whole precursor was dropped on the layer from up to 32 starts, and the lowest were briefly annealed with the layer. A reaction's own start counts as bound too, unless the potential's way in to it has a hump that would hinder it. A lower start behind such a hump is noted, or listed as a reaction if it binds by over 1.8 eV. Each search's energies count from the lowest, in DFT, of a few forms of the layer alone, among them any lower one that it had itself made. These reactions were searched, unless a note says otherwise: the sort that is fastest on the clean face and up to two others, at the roomiest places that the layer leaves, and the likeliest of a few sorts of attack on the inhibitor. For each, the precursor was lowered into the layer from up to 32 starts, held with its bonds half made, and annealed. The lowest structures were climbed to saddles, or scanned along those bonds. Where the top was low, the precursor was also drawn back out by stages, to look for a higher point on its way in. DFT then converged the best path's top and its products, but didn't follow the path between them. A saddle has a negative curvature in DFT along the reacting bonds, and may have soft unstable motions besides. Where none was reached, the top is a structure that springs held, without the springs' energy, which can lie above or below the true saddle. Where the way in has a top too, the values are for the one whose free energy at 500 K is estimated to be higher, and each rate takes whichever is higher by its own method and temperature. A second learned potential also annealed some of the best structures, and its structure is used where DFT found that clearly lower. A lower pose or path, or another reaction altogether, may exist.", "states": "All of these are r²SCAN+rVV10's, unless a key names another method. An atom's number is its place in the cell, and a bonded neighbour is any atom within about 1.3 times the sum of the covalent radii, which at a saddle can be a mere contact. Energies count from the surface before the step, with any arriving gas far away. Atoms' moments are Hirshfeld's. The dipole is the whole cell's, and is positive where its positive end is on top. The room above a site is the mean distance to the inhibitors' nearest heavy atom from points 1.5, 3 and 4.5 Å above it, each counted up to 6 Å. Positions are those of the precursor and the atoms that hold it, with the vacuum along +z.", "rates": "Rates are by transition-state theory, from each named method's energies on r²SCAN+rVV10's structures, with a value for each temperature. The spread is the range of the methods' logarithms. rev-vdW-DF2 and optB88-vdW are close kin, so their agreement shows little. Gases are ideal, with their translation, rigid rotation, symmetry number and spin. Estimated vibrations come from a rule of ours, which turns a gas's rigid motions into soft vibrations and is fitted to calculated ones, so their prefactors are only typical ones. On 919 calculated states, most of them outside that fit, it misses the free energy's thermal part by 12% on average (about 13-fold in a rate at 280 °C), and by far more with bulky ligands, so it's shifted to match a like calculated state where there is one. For a bulky precursor that is bonded or reacting on an insulator's layer, that shift instead comes from fits of ours to how tightly its structure is held, made on about 4,000 calculated states. With each face left out in turn, they miss those states' thermal part by 5% on average (about threefold in a rate at 250 °C). They're less sure in the most crowded states, and at a top that is no saddle. On a conductor's layer the same fits are used, and are less sure, since they were made on insulators. They're corrected there by half of their mean miss on the clean face, for that precursor or else for others. Every site is taken to cover 0.2 nm², to match the calculated one, to ignore its neighbours and to trap each molecule that strikes it while it's empty. Desorption follows from that by detailed balance. “At once” marks a constant over kT/h, about 10¹³ s⁻¹, where this theory fails and no spread is given. A reaction's rate is how fast an unreacted site is converted for good, if that were its only reaction. A product can fall back until its by-product leaves, or until a further step uses it up, which is assumed to take a second. Only the time that a site spends unreacted is counted, so a rate can exceed that step's. An H atom that splits off an arriving molecule on a metal is assumed not to return. The rate includes the wait for a molecule, so it can't exceed the collisions, and methods that all reach that limit may still differ on the barrier. Tunnelling, other conformers and a weakly bound molecule's free gliding are left out, so the spread isn't the whole error. These are single steps on an ideal face, and not rates of growth."}, "known_errors": ["This method's transition states missed our check against measurements: r²SCAN+rVV10 put 18 of 19, mostly of small molecules on silicon and metals, lower against the gas than experiments do, and was off by 0.38 eV on average (76% of their mean size, or 3.7 decades in a rate at 250 °C), and rev-vdW-DF2 by 0.30 eV (59%). A second check judged r²SCAN+rVV10's mean errors by pass marks that we fixed beforehand. Its measurements are mostly of small molecules, and its desorptions mostly of weakly bound ones, near 200 K. The 55 free-energy barriers to desorption from metals were 22% off, mostly too high, which passes, but is no better than guessing one value for all (rev-vdW-DF2 was 30% off, mostly too low, and misses). Without Au and Ag r²SCAN+rVV10's error is 32%, which would miss. The 31 on bare oxides and graphite were 18% off, which passes (rev-vdW-DF2 was 29% off, and misses). The 20 prefactors of desorption were 1.5 decades off, mostly too high, which only just passes, but is no better than guessing one value for all. The 16 free-energy barriers to a first reaction on metals were 26% off, mostly too low, which misses (rev-vdW-DF2 was 26% off, mostly too low, and misses). The 14 free-energy barriers to a layer's decomposition on metals were 51% off, mostly too high, which misses, and is no better than guessing one value for all (rev-vdW-DF2 was 50% off, and misses). The worst was four times too high, in a perfect layer that left its fragments no free site, and 3 more layers gave no value. The 10 chances that a precursor reacts at a collision were 4.2 decades off, too high in 8, which misses, and is no better than guessing one value for all (rev-vdW-DF2 was 4.0 decades off, too high in 8, and misses). About half of those references are our estimates from the dose that saturates a face, whereas the calculation is for its best site. The 12 chances that H₂ or CH₄ reacts at a collision with a metal were 1.6 decades off, too high in 12, which passes (rev-vdW-DF2 was 1.0 decades off, too high in 10, and passes). The 43 full layers' densities were 27% off, which misses. On metals the outcome was right for 42 of 43 molecules that react on heating, and 18 of 27 that leave whole, which misses. Another 5 of its slowest cases hadn't ended. No rate was checked for a precursor of Mo, Ru or Hf, on a native oxide, or for any precursor on a layer.", "The layer is one packing in a small periodic cell, on an ideal slab, and a missing molecule repeats in every cell. A real layer has a range of gaps, and boundaries and dirt, and can spread aside to make room. A co-reactant can also change it, as by hydrolysing a silane's remaining ligands. So these numbers don't say whether a real film grows. No barrier in a layer has been checked against a measurement.", "Forty cases on layers were searched again, from another seed and with twice the effort. In r²SCAN+rVV10, 76 bound states moved by 0.06 eV on average (5% of the binding), and three were lower by 0.2 to 0.9 eV. 126 reactions' tops moved by 0.15 eV (13% of their mean distance from the gas's level): 12 were lower by 0.2 to 1.3 eV, and 14 higher by 0.2 to 1.0. So the fastest rate at 250 °C moved over a hundredfold on 17 of 75 faces. Both searches share their potentials and their rules for sites, and can miss the same path.", "Outside the rates, energies are electronic ones, extrapolated to no smearing, with no zero-point, thermal or entropy terms and no spin–orbit coupling. They hold for this slab and coverage, and the slab's size wasn't varied for this case.", "These are calculated steps on ideal slabs, and no forecast of whether or where a film grows, even where the methods agree. A rule that we built on such steps called 22 of 50 published cases of selective deposition rightly (44%), where always saying “no selectivity” gets 25."], "on_the_full_layer": {"the_layer_alone": {"room_above_the_roomiest_site_Å": 2.6, "work_function_eV": 3.13, "dipole_e_Å": 1.58}, "binding": {"value": {"quantity": "adsorption energy of the whole precursor, which is negative where it binds", "eV": {"r²SCAN+rVV10": -0.97, "optB88-vdW": -1.12, "rev-vdW-DF2": -0.82}, "agreement": "The slab's 3 methods with dispersion agree on the sign, and span 0.30 eV, or 31% of r²SCAN+rVV10's value."}, "held_by": "no bond or hydrogen bond, going by distances", "shortest_distances_Å": {"its H to an inhibitor's H": 2.05}, "height_of_its_Hf_above_the_undisturbed_layer's_highest_heavy_atom_Å": 1.7, "bader_charge_of_the_bound_molecule_e": -0.01}, "reactions": [{"sort": "scission of one of its C–H bonds", "equation": "HfCp(NMe₂)₃ → C₁₁H₂₂HfN₃* + H*, by C–H scission", "outcome": "DFT converged a saddle, which in the learned potential leads from the whole precursor to the products. On the way in between the inhibitors, the potential found no hump that lay above both its own top of the reaction and a level 1.1 eV under the gas.", "doubts": ["Some of these results are doubtful; see the notes after them."], "values": [{"quantity": "energy of the saddle, from the layer and the gas apart", "eV": {"r²SCAN+rVV10": 0.27, "optB88-vdW": 0.27, "rev-vdW-DF2": 0.48}, "agreement": "The slab's 3 methods with dispersion agree on the sign, and span 0.21 eV, or 78% of r²SCAN+rVV10's value."}, {"quantity": "barrier, from the bound precursor to the saddle", "eV": {"r²SCAN+rVV10": 1.24, "optB88-vdW": 1.39, "rev-vdW-DF2": 1.3}, "agreement": "The slab's 3 methods with dispersion span 0.15 eV, or 12% of r²SCAN+rVV10's value."}, {"quantity": "that top less the same reaction's on the clean face, each from its own reactants apart, in its own cell and at its own best site, which needn't be the same one", "eV": {"r²SCAN+rVV10": 4.22, "optB88-vdW": 3.24, "rev-vdW-DF2": 3.81}, "agreement": "The slab's 3 methods with dispersion agree on the sign, and span 0.98 eV, or 23% of r²SCAN+rVV10's value."}, {"quantity": "reaction energy with all the products on the surface, from the layer and the gas apart", "eV": {"r²SCAN+rVV10": -0.18, "optB88-vdW": -0.15, "rev-vdW-DF2": 0.05}, "agreement": "The slab's 3 methods with dispersion disagree on the sign, and span 0.23 eV, or 128% of r²SCAN+rVV10's value."}], "states": [{"state": "the reaction's top", "energy_eV": 0.27, "lengths_Å": {"C148–H151": 1.79, "H151–W76": 2.22, "C148–W76": 3.41}, "height_of_its_Hf_above_the_undisturbed_layer's_highest_heavy_atom_Å": 1.0, "bonded_neighbours_Å": {"W76": "10 W at 2.64 to 3.19", "C148": "H153 1.08, H152 1.09, N149 1.35", "H151": "W77 2.00"}, "bader_charges_e": {"W76": 0.12, "C148": 0.48, "H151": -0.32}, "work_function_eV": 2.39, "dipole_e_Å": 2.17}, {"state": "the products on the surface", "energy_eV": -0.18, "lengths_Å": {"C148–H151": 3.39, "H151–W76": 2.14, "C148–W76": 4.43}, "height_of_its_Hf_above_the_undisturbed_layer's_highest_heavy_atom_Å": 1.8, "bonded_neighbours_Å": {"W76": "H151 2.14, 10 W at 2.65 to 3.19", "C148": "H153 1.08, H152 1.09, N149 1.34", "H151": "W77 1.89, W73 2.01, W76 2.14"}, "bader_charges_e": {"W76": 0.14, "C148": 0.44, "H151": -0.48}, "moments_muB": {"cell": 0.74, "W76": 0.0, "C148": 0.39, "H151": 0.0}, "work_function_eV": 2.5, "dipole_e_Å": 2.09}], "positions_Å": {"the reaction's top": "W76 10.25 1.72 12.63; W77 10.00 4.39 12.79; Hf137 8.90 1.61 18.44; C138 6.44 2.00 18.24; C139 6.66 0.61 18.02; C140 7.10 0.04 19.24; C141 7.17 1.07 20.20; C142 6.75 2.28 19.59; H143 6.11 2.72 17.51; H144 6.52 0.09 17.08; H145 7.37 -0.99 19.39; H146 7.49 0.95 21.23; H147 6.70 3.25 20.07; C148 10.07 2.87 15.83; N149 9.19 3.01 16.85; C150 8.90 4.38 17.26; H151 9.42 3.07 14.18; H152 10.80 3.65 15.65; H153 10.36 1.85 15.62; H154 8.37 4.38 18.22; H155 9.81 4.96 17.38; H156 8.25 4.88 16.54; C157 11.43 -0.13 18.63; N158 10.07 -0.03 18.12; C159 9.62 -1.36 17.71; H160 11.80 0.83 18.99; H161 11.49 -0.85 19.47; H162 12.12 -0.49 17.85; H163 9.60 -2.05 18.57; H164 8.63 -1.33 17.26; H165 10.31 -1.79 16.98; C166 9.62 3.16 21.20; N167 9.88 2.69 19.87; C168 11.15 3.23 19.40; H169 9.59 4.26 21.24; H170 8.66 2.79 21.58; H171 10.40 2.84 21.91; H172 11.37 2.93 18.37; H173 11.99 2.89 20.02; H174 11.14 4.33 19.42"}, "notes_on_the_results": {"doubts": ["Its product has a HfC₁₁H₂₂N₃ with no bond to the face or the layer. Whether that would stay wasn't calculated."]}}, {"sort": "scission of its Hf–NMe₂ bond", "equation": "HfCp(NMe₂)₃ → Hf(C₅H₅)(NMe₂)₂* + NMe₂*"}, {"sort": "an attack at the inhibitor's own N–H", "equation": "[C₆H₅N]H* + HfCp(NMe₂)₃ → [C₆H₅N]Hf(C₅H₅)(NMe₂)₂* + HNMe₂"}], "not_searched": ["The clean face's reaction HfCp(NMe₂)₃ → Hf(NMe₂)₃* + C₅H₅* wasn't searched here."], "rates": {"celsius": [150, 250, 350], "gas_pressure_Pa": 10, "log10_collisions_with_a_site_per_second": [4.1, 4.1, 4.0], "the_whole_molecule": {"vibrations": "estimated", "entropy_of_adsorption_J_per_mol_K_at_250_C_and_1_bar": -215, "desorption": {"log10_prefactor_per_second_at_250_C": 19.1, "arrhenius_activation_energy_eV_at_250_C": {"r²SCAN+rVV10": 0.85, "rev-vdW-DF2": 0.71, "optB88-vdW": 1.01}, "log10_rate_constant_per_second": {"r²SCAN+rVV10": [8.9, 10.9, 12.2], "rev-vdW-DF2": [10.6, 12.3, "at once"], "optB88-vdW": [7.1, 9.4, 11.0], "spread": [3.5, 2.9, null]}}, "log10_share_of_sites_taken_if_it_did_not_react": {"r²SCAN+rVV10": [-4.8, -6.8, -8.2], "rev-vdW-DF2": [-6.5, -8.2, -9.3], "optB88-vdW": [-3.0, -5.3, -6.9], "spread": [3.5, 2.9, 2.4]}}, "reactions": [{"equation": "HfCp(NMe₂)₃ → C₁₁H₂₂HfN₃* + H*, by C–H scission", "note": "By r²SCAN+rVV10 at 150 °C its H could return within a second, so its rate holds only if that H is carried off.", "vibrations": "estimated", "over_its_transition_state_from_the_bound_molecule": {"log10_prefactor_per_second_at_250_C": 11.6, "arrhenius_activation_energy_eV_at_250_C": {"r²SCAN+rVV10": 1.03, "rev-vdW-DF2": 1.09, "optB88-vdW": 1.18}, "log10_rate_constant_per_second": {"r²SCAN+rVV10": [-0.7, 1.6, 3.2], "rev-vdW-DF2": [-1.4, 1.0, 2.7], "optB88-vdW": [-2.5, 0.2, 2.0], "spread": [1.8, 1.4, 1.2]}}, "log10_reverse_rate_constant_per_second": {"r²SCAN+rVV10": [5.2, 6.3, 7.0], "rev-vdW-DF2": [5.5, 6.6, 7.3], "optB88-vdW": [5.6, 6.6, 7.3], "spread": [0.4, 0.3, 0.3]}, "log10_chance_that_a_colliding_molecule_reacts_before_it_leaves": {"r²SCAN+rVV10": [-9.7, -9.3, -9.0], "rev-vdW-DF2": [-12.1, -11.3, -10.6], "optB88-vdW": [-9.6, -9.3, -9.0], "spread": [2.5, 2.0, 1.6]}, "log10_rate_per_site_per_second_if_it_were_the_only_reaction": {"r²SCAN+rVV10": [-5.5, -5.2, -5.0], "rev-vdW-DF2": [-8.0, -7.2, -6.6], "optB88-vdW": [-5.5, -5.2, -4.9], "spread": [2.5, 2.0, 1.7]}}, {"equation": "HfCp(NMe₂)₃ → Hf(C₅H₅)(NMe₂)₂* + NMe₂*"}, {"equation": "[C₆H₅N]H* + HfCp(NMe₂)₃ → [C₆H₅N]Hf(C₅H₅)(NMe₂)₂* + HNMe₂, where the inhibitor's group is in square brackets", "vibrations": "estimated", "over_its_transition_state_from_the_bound_molecule": {"log10_prefactor_per_second_at_250_C": 10.6, "log10_rate_constant_per_second": {"r²SCAN+rVV10": [-7.9, -4.4, -2.0], "rev-vdW-DF2": [-8.2, -4.7, -2.2], "optB88-vdW": [-7.2, -3.8, -1.5], "spread": [1.0, 0.9, 0.7]}}, "log10_rate_per_site_per_second_if_it_were_the_only_reaction": {"r²SCAN+rVV10": [-12.7, -11.2, -10.1], "rev-vdW-DF2": [-14.8, -12.9, -11.5], "optB88-vdW": [-10.2, -9.2, -8.4], "spread": [4.6, 3.7, 3.1]}}]}}, "on_the_layer_with_one_molecule_missing": {"the_layer_alone": {"room_above_the_roomiest_site_Å": 4.0, "work_function_eV": 3.25, "dipole_e_Å": 1.47}, "binding": {"doubts": ["Some of these results are doubtful; see the notes after them."], "value": {"quantity": "adsorption energy of the whole precursor, which is negative where it binds", "eV": {"r²SCAN+rVV10": -1.18, "optB88-vdW": -1.27, "rev-vdW-DF2": -1.01}, "agreement": "The slab's 3 methods with dispersion agree on the sign, and span 0.26 eV, or 22% of r²SCAN+rVV10's value."}, "held_by": "no bond or hydrogen bond, going by distances", "shortest_distances_Å": {"its C to an inhibitor's H": 2.27}, "height_of_its_Hf_above_the_undisturbed_layer's_highest_heavy_atom_Å": 3.3, "bader_charge_of_the_bound_molecule_e": -0.05, "notes": ["optB88-vdW's values are less sure, since the program warned of the bound precursor (density in vacuum).", "rev-vdW-DF2's values are less sure, since the program warned of the bound precursor (density in vacuum)."], "notes_on_the_results": {"doubts": ["The program warned of the electronic state or energy of the bound precursor (density in vacuum)."]}}, "reactions": [{"sort": "scission of one of its C–H bonds", "equation": "HfCp(NMe₂)₃ → C₁₁H₂₂HfN₃* + H*, by C–H scission", "outcome": "DFT converged a saddle. On the way in between the inhibitors, the potential found no hump that lay above both its own top of the reaction and a level 1.1 eV under the gas.", "doubts": ["Some of these results are doubtful; see the notes after them."], "values": [{"quantity": "energy of the saddle, from the layer and the gas apart", "eV": {"r²SCAN+rVV10": -1.05, "optB88-vdW": -0.75, "rev-vdW-DF2": -0.71}, "agreement": "The slab's 3 methods with dispersion agree on the sign, and span 0.34 eV, or 32% of r²SCAN+rVV10's value."}, {"quantity": "barrier, from the bound precursor to the saddle", "eV": {"r²SCAN+rVV10": 0.13, "optB88-vdW": 0.52, "rev-vdW-DF2": 0.31}, "agreement": "The slab's 3 methods with dispersion span 0.39 eV, or 300% of r²SCAN+rVV10's value."}, {"quantity": "that top less the same reaction's on the clean face, each from its own reactants apart, in its own cell and at its own best site, which needn't be the same one", "eV": {"r²SCAN+rVV10": 2.9, "optB88-vdW": 2.22, "rev-vdW-DF2": 2.62}, "agreement": "The slab's 3 methods with dispersion agree on the sign, and span 0.68 eV, or 23% of r²SCAN+rVV10's value."}, {"quantity": "reaction energy with all the products on the surface, from the layer and the gas apart", "eV": {"r²SCAN+rVV10": -2.22, "optB88-vdW": -1.71, "rev-vdW-DF2": -1.78}, "agreement": "The slab's 3 methods with dispersion agree on the sign, and span 0.51 eV, or 23% of r²SCAN+rVV10's value."}], "states": [{"state": "the reaction's top", "energy_eV": -1.05, "lengths_Å": {"C125–H130": 1.51, "H130–W77": 1.86, "C125–W77": 2.2}, "height_of_its_Hf_above_the_undisturbed_layer's_highest_heavy_atom_Å": 1.8, "bonded_neighbours_Å": {"W77": "H130 1.86, C125 2.20, 10 W at 2.65 to 3.21", "C125": "C126 1.50, C129 1.50, W77 2.20, W78 2.45, W82 2.45, Hf124 2.60", "H130": "W77 1.86"}, "bader_charges_e": {"W77": 0.26, "C125": -0.55, "H130": -0.19}, "work_function_eV": 3.05, "dipole_e_Å": 1.63}, {"state": "the products on the surface", "energy_eV": -2.22, "lengths_Å": {"C125–H130": 2.9, "H130–W77": 1.85, "C125–W77": 2.14}, "height_of_its_Hf_above_the_undisturbed_layer's_highest_heavy_atom_Å": 1.7, "bonded_neighbours_Å": {"W77": "H130 1.85, C125 2.14, 10 W at 2.64 to 3.24", "C125": "C126 1.52, C129 1.52, W77 2.14, W82 2.45, W78 2.51, Hf124 2.45", "H130": "W77 1.85, W73 1.96"}, "bader_charges_e": {"W77": 0.54, "C125": -0.67, "H130": -0.46}, "work_function_eV": 3.01, "dipole_e_Å": 1.67}], "positions_Å": {"the reaction's top": "W77 9.97 4.31 12.69; W78 9.88 7.14 12.70; W82 12.48 5.56 12.66; Hf124 10.53 5.07 16.91; C125 10.72 5.55 14.36; C126 10.10 6.75 15.01; C127 11.07 7.32 15.91; C128 12.24 6.58 15.88; C129 12.09 5.48 14.96; H130 9.90 4.30 14.55; H131 9.04 6.88 15.14; H132 10.88 8.20 16.51; H133 13.13 6.79 16.46; H134 12.54 4.51 15.14; C135 7.82 5.74 18.20; N136 8.56 4.77 17.41; C137 7.81 3.54 17.29; H138 6.86 6.00 17.72; H139 7.59 5.35 19.20; H140 8.39 6.67 18.32; H141 6.75 3.75 17.07; H142 8.19 2.91 16.49; H143 7.82 2.96 18.23; C144 10.67 5.21 19.86; N145 11.05 5.97 18.68; C146 11.79 7.14 19.09; H147 11.55 4.89 20.43; H148 10.05 5.81 20.54; H149 10.10 4.31 19.59; H150 11.18 7.78 19.74; H151 12.69 6.86 19.66; H152 12.11 7.74 18.24; C153 12.84 3.33 17.71; N154 11.45 3.26 17.29; C155 10.86 2.02 17.74; H156 13.44 2.50 17.29; H157 13.31 4.27 17.41; H158 12.94 3.26 18.81; H159 9.85 1.89 17.33; H160 10.78 1.97 18.84; H161 11.46 1.15 17.42"}, "notes_on_the_results": {"doubts": ["Its saddle wasn't followed down to the reactants and the products."]}}], "not_searched": ["No further reaction was searched, since in the learned potential the precursor reacts freely with the face itself."], "rates": {"celsius": [150, 250, 350], "gas_pressure_Pa": 10, "log10_collisions_with_a_site_per_second": [4.1, 4.1, 4.0], "the_whole_molecule": {"vibrations": "estimated", "entropy_of_adsorption_J_per_mol_K_at_250_C_and_1_bar": -215, "desorption": {"log10_prefactor_per_second_at_250_C": 19.1, "arrhenius_activation_energy_eV_at_250_C": {"r²SCAN+rVV10": 1.06, "rev-vdW-DF2": 0.9, "optB88-vdW": 1.16}, "log10_rate_constant_per_second": {"r²SCAN+rVV10": [6.4, 8.9, 10.5], "rev-vdW-DF2": [8.4, 10.4, 11.8], "optB88-vdW": [5.3, 7.9, 9.7], "spread": [3.1, 2.5, 2.1]}}, "log10_share_of_sites_taken_if_it_did_not_react": {"r²SCAN+rVV10": [-2.3, -4.8, -6.5], "rev-vdW-DF2": [-4.3, -6.4, -7.8], "optB88-vdW": [-1.2, -3.8, -5.7], "spread": [3.1, 2.6, 2.1]}}, "reactions": [{"equation": "HfCp(NMe₂)₃ → C₁₁H₂₂HfN₃* + H*, by C–H scission", "note": "By r²SCAN+rVV10 at 350 °C its H could return within a second, so its rate holds only if that H is carried off.", "vibrations": "estimated", "over_its_transition_state_from_the_bound_molecule": {"log10_prefactor_per_second_at_250_C": 11.0, "arrhenius_activation_energy_eV_at_250_C": {"rev-vdW-DF2": 0.1, "optB88-vdW": 0.32}, "log10_rate_constant_per_second": {"r²SCAN+rVV10": [11.9, 11.7, 11.6], "rev-vdW-DF2": [9.8, 10.0, 10.2], "optB88-vdW": [7.2, 7.9, 8.4], "spread": [4.7, 3.8, 3.2]}}, "log10_reverse_rate_constant_per_second": {"r²SCAN+rVV10": [-1.9, 0.9, 2.8], "rev-vdW-DF2": [-0.7, 1.8, 3.6], "optB88-vdW": [0.6, 2.9, 4.5], "spread": [2.5, 2.0, 1.7]}, "log10_chance_that_a_colliding_molecule_reacts_before_it_leaves": {"r²SCAN+rVV10": [0.0, 0.0, 0.0], "rev-vdW-DF2": [0.0, -0.6, -1.6], "optB88-vdW": [0.0, -0.3, -1.3], "spread": [0.0, 0.6, 1.6]}, "log10_rate_per_site_per_second": {"r²SCAN+rVV10": [4.1, 4.1, 4.0], "rev-vdW-DF2": [4.1, 3.5, 2.4], "optB88-vdW": [4.1, 3.8, 2.7], "spread": [0.0, 0.6, 1.6]}}]}}, "run_times": ["annealing of the layer with the learned potential PET-MAD and D3(BJ), 2 runs (123 to 136 atoms): 211 to 296 s each on 16 vCPUs (AMD EPYC, Intel Xeon).", "search for the precursor's poses on the layer with the learned potential PET-MAD and D3(BJ), 2 runs (161 to 174 atoms): 835 to 889 s each on 16 vCPUs (AMD EPYC, Intel Xeon).", "search for the precursor's reaction in the layer with the learned potential PET-MAD and D3(BJ), 4 runs (161 to 174 atoms): 2,206 to 2,747 s each on 16 vCPUs (AMD EPYC, Intel Xeon).", "r²SCAN+rVV10 relaxation of a molecule in the DFT code, with the learned potential PET-MAD choosing the steps (38 atoms): 99 s on 16 vCPUs (AMD EPYC).", "r²SCAN+rVV10 single point of a molecule in the DFT code, with a search for lower electronic states (38 atoms): 65 s on 16 vCPUs (AMD EPYC).", "r²SCAN+rVV10 relaxation, with the learned potential PET-MAD choosing the steps, 15 runs (123 to 174 atoms): 40 to 1,223 s each on 16 vCPUs (AMD EPYC, Intel Xeon).", "anneals by molecular dynamics, and relaxations with a learned potential, and not DFT, 7 runs (161 to 174 atoms): 58 to 183 s each on one shared H100.", "r²SCAN+rVV10 single point, with a search for lower electronic states, 12 runs (123 to 174 atoms): 919 to 3,536 s each on 16 vCPUs (AMD EPYC, Intel Xeon).", "r²SCAN+rVV10 search for a saddle in the DFT code, with the learned potential PET-MAD choosing the steps, 5 runs (161 to 174 atoms): 386 to 1,293 s each on 16 vCPUs (AMD EPYC, Intel Xeon).", "r²SCAN+rVV10 relaxation, with the learned potential PET-MAD choosing the steps (174 atoms): 595 s on 32 vCPUs (Intel Xeon).", "r²SCAN+rVV10 single point, with a search for lower electronic states (174 atoms): 2,493 s on 32 vCPUs (Intel Xeon).", "r²SCAN+rVV10 held relaxation, with the learned potential PET-MAD choosing the steps (174 atoms): 535 s on 16 vCPUs (AMD EPYC).", "r²SCAN+rVV10 relaxation of a molecule in the DFT code, with the learned potential PET-MAD choosing the steps (10 atoms): 28 s on 8 vCPUs (AMD EPYC).", "r²SCAN+rVV10 single point of a molecule in the DFT code, with a search for lower electronic states (10 atoms): 24 s on 8 vCPUs (AMD EPYC).", "rev-vdW-DF2 single point, with a search for lower electronic states, 11 runs (123 to 174 atoms): 456 to 2,677 s each on 16 vCPUs (AMD EPYC, Intel Xeon).", "optB88-vdW single point, with a search for lower electronic states, 11 runs (123 to 174 atoms): 599 to 2,217 s each on 16 vCPUs (AMD EPYC, Intel Xeon).", "rev-vdW-DF2 single point of a molecule in the DFT code, with a search for lower electronic states (38 atoms): 35 s on 16 vCPUs (AMD EPYC).", "optB88-vdW single point of a molecule in the DFT code, with a search for lower electronic states (38 atoms): 25 s on 16 vCPUs (AMD EPYC).", "rev-vdW-DF2 single point, with a search for lower electronic states (174 atoms): 634 s on 32 vCPUs (Intel Xeon).", "optB88-vdW single point, with a search for lower electronic states (174 atoms): 559 s on 32 vCPUs (Intel Xeon).", "rev-vdW-DF2 single point of a molecule in the DFT code, with a search for lower electronic states (10 atoms): 25 s on 8 vCPUs (Intel Xeon).", "optB88-vdW single point of a molecule in the DFT code, with a search for lower electronic states (10 atoms): 25 s on 8 vCPUs (Intel Xeon)."]}